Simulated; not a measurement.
{"formula": "LaPdSb2", "space_group": "P4/nmm", "property": "surface energy and work function", "of": {"face": "(0 0 1)", "termination": "half a plane of Sb, with La at 2.54 Å beneath it as cut"}, "method": {"name": "r²SCAN+rVV10 on a slab", "program": "dft", "known_error": "In our r²SCAN tests, work functions were 0.2 eV too low on average and up to 0.7 (37 faces of 16 crystals), and five elements' mean surface energies within 21% of measurement; compounds' are untested."}, "notes": ["The surface stress is rough: in our test on one face of a metal, it went from 0.8 to 1.9 N/m with the mesh and the thickness.", "The cut leaves half of one plane on each side, and a face that ends in a whole plane can have very different values.", "The cut breaks 19.7 La–Sb (3.39 Å) and 9.9 Sb–Sb (3.18 Å) bonds per nm², for the two new faces together.", "The slab is bare and stoichiometric. A learned potential (PET-OMat) chose its cut and starting positions, from which r²SCAN+rVV10 relaxed it. A reconstruction may have been missed, and no other thickness was tried.", "The values leave out spin–orbit coupling."], "values": {"surface_energy_J_per_m2": 1.03, "work_function_eV": 4.77, "tensile_surface_stress_averaged_over_directions_N_per_m": 0.2, "outer_atoms_move_out_from_slab_middle_A": {"Sb": {"least": -0.21, "greatest": 0.11}}}, "structure": {"origin_choice": 2, "cell": {"a": 4.502, "c": 10.105}, "sites": [["La", "2c", 0.25, 0.25, 0.2492], ["Pd", "2a", 0.75, 0.25, 0], ["Sb", "2b", 0.75, 0.25, 0.5], ["Sb", "2c", 0.25, 0.25, 0.8557]], "relaxed_in": "r²SCAN+rVV10", "starting_structure": "a calculated one from the Materials Project", "slab": {"atoms": 32, "thickness_A": 20.2, "surface_cell": {"a": 4.5, "b": 9.0, "gamma": 90.0}}}, "ground_state": {"method": "r²SCAN+rVV10", "program": "dft", "energy_above_hull_meV_per_atom": 10, "magnetic_order": "none"}, "notes_on_the_results": {"notes": ["Another cut of this face gives 1.08 J/m², as the mean of its two sides."]}, "run_times": {"this_property": ["The learned potential PET-OMat, first guess at the structure, which DFT may not use (8 atoms): 11 s on 4 vCPUs (AMD EPYC).", "The learned potential PET-OMat, screening and relaxations of candidate slabs, 3 runs (at most 112 atoms): from 29 s (1 face) to 4.7 min (12 faces) on 16 vCPUs (AMD EPYC), summing to 6.0 min.", "r²SCAN+rVV10 relaxation in a fixed cell, 4 runs (cell with vacuum): from 21 s (16 atoms, 64 k-points, 5 steps) to 74 s (24 atoms, 32 k-points, 7 steps) on 16 vCPUs (AMD EPYC), summing to 4.0 min.", "r²SCAN+rVV10 single point, 8 runs: from 12 s (8 atoms, 1,008 k-points) to 76 s (32 atoms, 72 k-points, cell with vacuum) on 16 vCPUs (AMD EPYC), summing to 4.9 min.", "Together these used 4.0 vCPU-hours.", "These runs were for 4 cuts of its faces together."]}}